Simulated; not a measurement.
{"formula": "Ti5MoGa3", "space_group": "P6_3/mcm", "property": "relaxed structure and formation energy", "method": {"name": "r²SCAN", "program": "dft", "known_error": "On alloys and other crystals with few anions or none in our tests, it missed measured formation enthalpies by 0.05 eV per atom and volumes by 1.5% on average. Its competing phases and elements may have used any of our builds. Put on one zero, their energies agreed within 0.13 meV per atom in nine of ten, but about one magnetic run in fifty ended in another state."}, "notes": ["A learned potential took the relaxation's first steps, and DFT finished it. No distortion of lower symmetry was looked for, except any that an order of spins or orbitals brings, so the crystal may be unstable against one.", "The hull is built from a list of measured and predicted phases of these elements, in the same method. Most of those were relaxed by a learned potential and then loosely by DFT, which in a few left the potential's cell as it was.", "In our tests the cohesive energies of 22 transition metals missed by 0.4 eV per atom on average, and a compound carries its elements' errors in proportion.", "The states at the Fermi level are averaged over about 0.1 eV.", "A label such as Ti1 counts that element's sites, in the structure's order.", "The formation energy is relative to ω-Ti (lower in r²SCAN than its usual form), bcc Mo and α-Ga.", "Our list of phases has no other structure of this formula, so none was compared.", "r²SCAN can give a metal moments that are too large, or that the real one lacks, and can choose the wrong order."], "caution": "Some of these results are doubtful; see the notes after them.", "values": {"formation_energy_eV_per_atom": -0.431, "energy_above_hull_meV_per_atom": 52, "cohesive_energy_eV_per_atom": 4.61, "band_gap_eV": 0.0, "states_at_fermi_level_per_eV_per_atom": 0.63, "unenhanced_sommerfeld_coefficient_mJ_per_K2_per_mol_of_atoms": 1.48, "density_g_per_cm3": 6.38, "volume_Å3_per_atom": 15.75, "magnetic_order": "ferromagnetic", "kind_of_order_is_decided_in_this_method": true, "net_moment_μB_per_formula_unit": 1.08, "dimensions_of_bonding": 3, "is_polar": false, "nearest_neighbours_Å": {"Ti–Ga": 2.59, "Mo–Mo": 2.69, "Ti–Ti": 2.69}, "neighbours": {"Ti1": "8 Ti (2 at 2.69 and 6 at 2.95 Å) and 6 Ga at 2.92 Å", "Ti2": "5 Ga (2 at 2.59, 1 at 2.62 and 2 at 2.69 Å), 2 Mo at 2.88 Å and 4 Ti at 2.95 Å", "Mo": "2 Mo at 2.69 Å, 6 Ti at 2.88 Å and 6 Ga at 2.95 Å", "Ga": "9 Ti at 2.59 to 2.92 Å and 2 Mo at 2.95 Å"}, "shortest_distances_of_other_pairs_Å": {"Ga–Ga": 3.7}, "lowest_mixture_of_other_formulas": [{"formula": "Ti5Ga3", "space_group": "I4/mcm", "share_of_atoms": 0.444, "formation_energy_eV_per_atom": -0.507, "structure_is_from": "the Materials Project"}, {"formula": "Ti3MoGa2", "space_group": "Cmmm", "share_of_atoms": 0.333, "formation_energy_eV_per_atom": -0.488, "structure_is_from": "Alexandria"}, {"formula": "Ti2MoGa", "space_group": "Cmcm", "share_of_atoms": 0.222, "formation_energy_eV_per_atom": -0.426, "structure_is_from": "our own calculations"}], "energy_above_that_mixture_meV_per_atom": 52}, "structure": {"cell": {"a": 7.797, "c": 5.385}, "sites": [["Ti", "4d", "1/3", "2/3", 0], ["Ti", "6g", 0.3269, 0, 0.25], ["Mo", "2b", 0, 0, 0], ["Ga", "6g", 0.6632, 0, 0.25]], "relaxed_in": "r²SCAN", "before_relaxation": {"source": "a calculated one from the Alexandria database", "space_group": "P6_3/mcm", "cell": {"a": 7.834, "c": 5.384}, "sites": [["Ti", "4d", "1/3", "2/3", 0], ["Ti", "6g", 0.3251, 0, 0.25], ["Mo", "2b", 0, 0, 0], ["Ga", "6g", 0.6614, 0, 0.25]]}}, "notes_on_the_results": {"notes": ["In its magnetic order, a distortion shifts atoms by up to 0.03 Å, which is averaged out in the structure that is given."]}, "run_times": {"relaxation_and_ground_state": ["The learned potential PET-MAD, first guess at the structure, which DFT may not use (18 atoms): 13 s on 4 vCPUs (AMD EPYC).", "r²SCAN single point, 5 runs (18 atoms): from 25 s (175 k-points, light settings) to 3.7 min (175 k-points, spin-polarised, light settings) on 4 vCPUs (Intel Xeon), summing to 6.8 min.", "r²SCAN single point, 16 runs (spin-polarised): from 12 s (18 atoms, 200 k-points, light settings) to 3.6 min (36 atoms, 144 k-points, light settings) on 16 vCPUs, summing to 17 min.", "r²SCAN relaxation, 2 runs (18 atoms, 175 k-points, spin-polarised): 26 s (5 steps) and 46 s (6 steps) on 16 vCPUs (Intel Xeon).", "r²SCAN single point (36 atoms, 126 k-points, spin-polarised, light settings): 82 s on 16 vCPUs (AMD EPYC).", "r²SCAN single point with band energies (18 atoms, 432 k-points, bands at 95 k-points, spin-polarised): 81 s on 16 vCPUs (Intel Xeon).", "Together these used 6.0 vCPU-hours."]}}